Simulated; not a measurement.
{"material": "amorphous Si₁O₁.₄₅N₀.₃₆ on monolayer WSe₂", "family": "amorphous insulators on monolayer channels", "design": {"channel": "WSe2", "host": "Si", "guest": null, "share": 0.5, "nitrogen": 0.2}, "what": "one periodic stack of amorphous Si₁O₁.₄₅N₀.₃₆ and monolayer WSe₂, with two interfaces", "formula": "W12H8N18O77Se24Si50", "method": "A stack is periodic, with one perfect trigonal prismatic sheet of 12 formula units between the two faces of a film of the insulator. The film was melted and quenched alone by the learned potential PET-MAD, with every mass set to 25 u, and four hydrogens on each face, which extra anions balance (two H₂O in an oxide). Restraints kept it within 21 Å, the anions apart, and each hydrogen on an anion near its face. That potential, with D3's dispersion, laid the sheet on the film and set the stack's height. Then r²SCAN+rVV10 relaxed its atoms for up to about eight steps at Γ, and r²SCAN at one other k-point lined up the sheet and the film's middle by the potentials at their atoms. The insulator's edges are medians over 6 cells of the glass alone, which PET-MAD quenched and r²SCAN relaxed. They are from PBE0 with 1/ε∞ of exact exchange, in one snapshot of PET-MAD's zero-point and 300 K vibrations. The sheet is cut from the 2H crystal, as r²SCAN+rVV10 relaxes that. Its edges are the free sheet's in HSE06, each moved as spin–orbit coupling moves r²SCAN's. The code is our DFT code, but for the crystal, the spin–orbit shifts and the glass's ε∞, which are VASP's.", "check_against_measurements": {"summary": "This method failed its check, against 20 barriers for holes by photoemission on MoS₂ and WS₂ of one or more layers. A change of insulator was 1.31 eV off (root mean square), where 0.5 was allowed and predicting no change gives 1.28. The values were 1.0 eV off, and the worst, one each of TiO₂ and ZnO, 2.5 eV. Three changes of channel on silica were 0.95 eV off, against 0.57. Six conduction edges by internal photoemission were from 0.4 eV too low to 1.4 eV too high. These figures are from before hydrogen was tethered to the anions in the melt. The channel's gap, which the barrier for electrons subtracts, is unchecked, as are the density, the permittivity and the bonds.", "properties": {}}, "caveats": ["The barriers rest on the dipoles of the film's faces, which the potential and the assumed amount of hydrogen set, and the standard errors leave that out. The potential feels no long-range field, and nothing keeps a film unpolarised. So a stack's barriers are for the film's middle, between faces whose own can differ by 2 eV. An insulator that is grown on a sheet may meet it quite differently, and its screening of the sheet's gap isn't included.", "A stack has a gap if r²SCAN gives it over 0.3 eV at its one k-point. The others are averaged in, and the mean is unsound if they are the majority.", "By our own rule, a cell is partly crystallised if its cations' strongest Bragg peak is over half a perfect crystal's. Glassy ones have 0.15 to 0.4 of it, and some lie between.", "The hybrid's gaps of these glasses can miss those of real films by about 2 eV either way. Silica's is 9.9 eV against a measured 8.9 (Afanas'ev and Stesmans, 2000).", "The quick quench leaves defects in some films, such as molecules of water, or silicon with under four anions."], "against_photoemission": "This very pair wasn't compared. In the check's SiO₂ on multilayer WSe₂, the insulator's conduction edge over the channel's valence edge is 0.41 eV below one group's measured value. Nitrogen moves the valence edge, and this design may miss by another amount.", "this_stack": {"electron_barrier_ev": 0.744, "hole_barrier_ev": 4.892, "r2scan_gap_at_one_k_point_ev": 0.922}, "mean_of_all_stacks": {"electron_barrier_ev": 2.027, "hole_barrier_ev": 3.606, "percent_with_a_gap": 75.0}, "partly_crystallised": false, "strongest_bragg_peak_of_the_cations": 0.157, "closest_pair_across_without_hydrogen": {"atoms": "Se–O", "angstrom": 2.93}, "hydrogens_on_no_anion": 0, "oxygens_with_two_or_more_hydrogens": 2, "silicons_with_under_four_anions": 4, "quench_ps": 13.8, "structure_from_learned_potential": {"lattice_angstrom": [[11.424, 0.0, 0.0], [-5.712, 9.894, 0.0], [0.0, 0.0, 26.705]], "sites_fractional": [["W", 0.1744, 0.6761, 0.0447], ["Se", 0.842, 0.3433, 0.9839], ["Se", 0.8414, 0.3437, 0.1072], ["W", 0.3408, 0.0099, 0.0451], ["Se", 0.0079, 0.6773, 0.9825], ["Se", 0.0081, 0.6766, 0.1071], ["W", 0.1739, 0.1773, 0.0448], ["Se", 0.8418, 0.844, 0.9822], ["Se", 0.84, 0.8431, 0.1074], ["W", 0.341, 0.5094, 0.0445], ["Se", 0.0074, 0.1761, 0.9823], ["Se", 0.0076, 0.1762, 0.1074], ["W", 0.5077, 0.8428, 0.0445], ["Se", 0.1745, 0.5093, 0.9821], ["Se", 0.1751, 0.5102, 0.1071], ["W", 0.5068, 0.3426, 0.0448], ["Se", 0.1724, 0.0088, 0.9837], ["Se", 0.1736, 0.0106, 0.1068], ["W", 0.6741, 0.6778, 0.0445], ["Se", 0.3409, 0.3424, 0.9822], ["Se", 0.341, 0.3434, 0.1072], ["W", 0.8407, 0.0097, 0.0449], ["Se", 0.5073, 0.6766, 0.982], ["Se", 0.5071, 0.6762, 0.1071], ["W", 0.6737, 0.1761, 0.0453], ["Se", 0.3407, 0.8435, 0.9823], ["Se", 0.3414, 0.8426, 0.1065], ["W", 0.842, 0.5109, 0.0449], ["Se", 0.5073, 0.1759, 0.9828], ["Se", 0.5071, 0.1768, 0.1075], ["W", 0.0062, 0.8427, 0.0452], ["Se", 0.6744, 0.5098, 0.9827], ["Se", 0.6746, 0.5112, 0.1061], ["W", 0.0088, 0.3429, 0.0451], ["Se", 0.6744, 0.0105, 0.9827], ["Se", 0.6736, 0.0093, 0.1073], ["O", 0.2709, 0.2331, 0.6643], ["N", 0.4487, 0.7193, 0.5004], ["Si", 0.6068, 0.8171, 0.4759], ["O", 0.9338, 0.972, 0.4349], ["Si", 0.0291, 0.8114, 0.5398], ["Si", 0.5724, 0.2711, 0.4992], ["O", 0.3452, 0.6317, 0.3292], ["O", 0.7844, 0.2945, 0.3144], ["O", 0.0959, 0.4401, 0.349], ["Si", 0.1399, 0.9314, 0.8525], ["O", 0.5346, 0.9915, 0.6557], ["O", 0.5741, 0.8312, 0.7719], ["O", 0.9908, 0.2254, 0.5843], ["Si", 0.332, 0.1566, 0.2902], ["Si", 0.3304, 0.5299, 0.4801], ["O", 0.3507, 0.2979, 0.5729], ["Si", 0.8312, 0.2795, 0.7212], ["Si", 0.2471, 0.9642, 0.234], ["N", 0.3658, 0.0802, 0.6136], ["Si", 0.1937, 0.5248, 0.5705], ["O", 0.183, 0.8475, 0.1975], ["O", 0.9907, 0.1854, 0.8236], ["N", 0.3859, 0.9285, 0.7832], ["O", 0.6941, 0.2319, 0.49], ["O", 0.0001, 0.7496, 0.6681], ["O", 0.255, 0.5745, 0.7323], ["N", 0.3346, 0.709, 0.8174], ["Si", 0.0097, 0.2956, 0.3766], ["O", 0.1567, 0.2403, 0.7494], ["Si", 0.3459, 0.0146, 0.555], ["O", 0.2765, 0.8199, 0.466], ["O", 0.6852, 0.6937, 0.7413], ["O", 0.9782, 0.4095, 0.7333], ["O", 0.158, 0.7992, 0.8452], ["Si", 0.2263, 0.5754, 0.3737], ["O", 0.0464, 0.1073, 0.5149], ["O", 0.5673, 0.6593, 0.3639], ["Si", 0.3793, 0.2361, 0.6241], ["Si", 0.8658, 0.6579, 0.338], ["O", 0.727, 0.5648, 0.3045], ["O", 0.3954, 0.9411, 0.3852], ["O", 0.4763, 0.2975, 0.2975], ["O", 0.1295, 0.7304, 0.7523], ["O", 0.4953, 0.5349, 0.2778], ["O", 0.7, 0.9003, 0.6899], ["O", 0.1146, 0.249, 0.4004], ["O", 0.7565, 0.5886, 0.6239], ["O", 0.7645, 0.098, 0.2539], ["O", 0.3073, 0.5632, 0.6123], ["Si", 0.1435, 0.2378, 0.6898], ["Si", 0.8508, 0.3019, 0.4721], ["O", 0.7965, 0.3965, 0.5926], ["Si", 0.3431, 0.7814, 0.5132], ["O", 0.1372, 0.3718, 0.6721], ["N", 0.5489, 0.3349, 0.6427], ["Si", 0.3194, 0.1704, 0.8411], ["Si", 0.9035, 0.0387, 0.4833], ["Si", 0.9003, 0.1455, 0.633], ["O", 0.4601, 0.2003, 0.812], ["O", 0.6593, 0.7193, 0.4564], ["O", 0.6406, 0.3043, 0.3856], ["O", 0.4841, 0.5709, 0.6784], ["O", 0.1866, 0.928, 0.5399], ["Si", 0.6291, 0.9257, 0.6427], ["Si", 0.4711, 0.4316, 0.5444], ["Si", 0.4357, 0.5586, 0.3299], ["O", 0.787, 0.8533, 0.2639], ["Si", 0.2378, 0.7809, 0.7987], ["O", 0.2714, 0.8725, 0.6763], ["O", 0.9146, 0.1706, 0.3381], ["O", 0.6152, 0.4254, 0.221], ["Si", 0.6663, 0.6496, 0.405], ["N", 0.1997, 0.1259, 0.3311], ["Si", 0.5395, 0.5552, 0.7334], ["Si", 0.4826, 0.8653, 0.8073], ["O", 0.7919, 0.1643, 0.7636], ["O", 0.5389, 0.7811, 0.616], ["O", 0.4387, 0.5473, 0.7776], ["Si", 0.5351, 0.331, 0.4214], ["Si", 0.4655, 0.62, 0.6242], ["O", 0.407, 0.9121, 0.5498], ["N", 0.2754, 0.975, 0.2969], ["Si", 0.9365, 0.4924, 0.5625], ["Si", 0.3077, 0.565, 0.7879], ["O", 0.5206, 0.5607, 0.5807], ["N", 0.5912, 0.9763, 0.8509], ["Si", 0.2517, 0.258, 0.3745], ["O", 0.0006, 0.1145, 0.6671], ["O", 0.1863, 0.6955, 0.3779], ["O", 0.9444, 0.843, 0.5835], ["O", 0.7164, 0.2642, 0.8729], ["O", 0.3037, 0.1279, 0.2282], ["Si", 0.7987, 0.3716, 0.3679], ["O", 0.1121, 0.6031, 0.6686], ["Si", 0.7798, 0.1512, 0.3108], ["O", 0.3338, 0.4034, 0.3473], ["Si", 0.5823, 0.4574, 0.2761], ["Si", 0.9683, 0.8473, 0.4268], ["N", 0.1287, 0.8953, 0.3983], ["N", 0.2744, 0.5408, 0.4264], ["Si", 0.5696, 0.3065, 0.705], ["N", 0.1936, 0.4169, 0.5245], ["Si", 0.6762, 0.4318, 0.6014], ["O", 0.217, 0.6577, 0.5404], ["N", 0.7335, 0.0295, 0.8525], ["Si", 0.1286, 0.7415, 0.6917], ["O", 0.9292, 0.4395, 0.5044], ["O", 0.2792, 0.0491, 0.8823], ["O", 0.9979, 0.7988, 0.3128], ["N", 0.6043, 0.4014, 0.5416], ["Si", 0.0637, 0.2552, 0.5314], ["Si", 0.4068, 0.0157, 0.6653], ["O", 0.3717, 0.2534, 0.4075], ["O", 0.9226, 0.2047, 0.4877], ["Si", 0.5396, 0.9571, 0.3839], ["O", 0.7615, 0.0233, 0.6088], ["Si", 0.9131, 0.7065, 0.6164], ["O", 0.6059, 0.4918, 0.413], ["N", 0.2612, 0.2705, 0.8471], ["O", 0.2277, 0.0334, 0.7935], ["N", 0.8833, 0.317, 0.4093], ["O", 0.8392, 0.9589, 0.7718], ["O", 0.4345, 0.134, 0.5153], ["Si", 0.7054, 0.8446, 0.7444], ["Si", 0.2388, 0.8324, 0.4094], ["Si", 0.1515, 0.2778, 0.8098], ["O", 0.6401, 0.0364, 0.3407], ["O", 0.4269, 0.4628, 0.4905], ["O", 0.0431, 0.4625, 0.5909], ["N", 0.4441, 0.1345, 0.7135], ["O", 0.002, 0.9143, 0.8656], ["N", 0.979, 0.6563, 0.5671], ["O", 0.8882, 0.5343, 0.3587], ["Si", 0.138, 0.9416, 0.335], ["Si", 0.3857, 0.0733, 0.7728], ["O", 0.591, 0.903, 0.4272], ["O", 0.9732, 0.796, 0.4828], ["Si", 0.1184, 0.4862, 0.7013], ["O", 0.7165, 0.3234, 0.7168], ["N", 0.8361, 0.7288, 0.3902], ["O", 0.8451, 0.2254, 0.6666], ["O", 0.1831, 0.4344, 0.8129], ["O", 0.5529, 0.4205, 0.7357], ["Si", 0.8433, 0.0863, 0.8018], ["O", 0.7469, 0.9439, 0.5011], ["H", 0.7655, 0.1574, 0.2281], ["H", 0.6642, 0.4981, 0.1975], ["H", 0.8736, 0.8607, 0.2583], ["H", 0.7923, 0.9317, 0.2482], ["H", 0.5684, 0.0452, 0.8649], ["H", 0.7592, 0.2091, 0.8705], ["H", 0.7711, 0.3334, 0.8967], ["H", 0.7588, 0.9817, 0.8788]]}, "structure_after_r2scan": {"lattice_angstrom": [[11.424, 0.0, 0.0], [-5.712, 9.894, 0.0], [0.0, 0.0, 26.705]], "sites_fractional": [["W", 0.1638, 0.7187, 0.0426], ["Se", 0.8316, 0.3855, 0.9806], ["Se", 0.8303, 0.3853, 0.1053], ["W", 0.3302, 0.0519, 0.0426], ["Se", 0.9976, 0.7194, 0.9796], ["Se", 0.9964, 0.7172, 0.1049], ["W", 0.1637, 0.219, 0.0433], ["Se", 0.8309, 0.8858, 0.9799], ["Se", 0.8303, 0.8851, 0.1055], ["W", 0.3309, 0.5518, 0.0427], ["Se", 0.9976, 0.2187, 0.9803], ["Se", 0.9969, 0.2185, 0.1058], ["W", 0.4973, 0.8849, 0.0423], ["Se", 0.1639, 0.5516, 0.9802], ["Se", 0.1645, 0.5527, 0.1053], ["W", 0.4962, 0.384, 0.0428], ["Se", 0.162, 0.0523, 0.9809], ["Se", 0.1634, 0.0514, 0.1054], ["W", 0.6638, 0.7197, 0.0426], ["Se", 0.33, 0.3844, 0.9802], ["Se", 0.331, 0.3856, 0.1056], ["W", 0.831, 0.052, 0.043], ["Se", 0.4971, 0.7183, 0.9797], ["Se", 0.4971, 0.7189, 0.1052], ["W", 0.6635, 0.2188, 0.0426], ["Se", 0.3305, 0.8854, 0.9798], ["Se", 0.3316, 0.8852, 0.1046], ["W", 0.8314, 0.5523, 0.0424], ["Se", 0.4967, 0.2182, 0.9798], ["Se", 0.4967, 0.2177, 0.1054], ["W", 0.9964, 0.8845, 0.0429], ["Se", 0.6633, 0.5517, 0.9803], ["Se", 0.6645, 0.5526, 0.1044], ["W", 0.9976, 0.3852, 0.0431], ["Se", 0.6645, 0.0523, 0.9803], ["Se", 0.6635, 0.0519, 0.1051], ["O", 0.2731, 0.2224, 0.6652], ["N", 0.4512, 0.7088, 0.501], ["Si", 0.6099, 0.8084, 0.477], ["O", 0.9374, 0.9629, 0.4358], ["Si", 0.0321, 0.8012, 0.5406], ["Si", 0.5743, 0.2606, 0.5007], ["O", 0.3501, 0.6222, 0.3305], ["O", 0.7855, 0.2839, 0.3152], ["O", 0.1003, 0.433, 0.3501], ["Si", 0.1363, 0.9174, 0.8517], ["O", 0.5376, 0.9805, 0.6568], ["O", 0.575, 0.8201, 0.7728], ["O", 0.9918, 0.2145, 0.5852], ["Si", 0.3334, 0.1501, 0.2898], ["Si", 0.3343, 0.5213, 0.4815], ["O", 0.3538, 0.2868, 0.5739], ["Si", 0.8338, 0.2677, 0.7229], ["Si", 0.2351, 0.9614, 0.2313], ["N", 0.37, 0.0701, 0.6145], ["Si", 0.1961, 0.5148, 0.5718], ["O", 0.1517, 0.8462, 0.1958], ["O", 0.9928, 0.1745, 0.8252], ["N", 0.3874, 0.9177, 0.7841], ["O", 0.6965, 0.223, 0.4902], ["O", 0.0041, 0.7391, 0.6688], ["O", 0.2588, 0.5632, 0.7328], ["N", 0.3367, 0.6984, 0.8179], ["Si", 0.0137, 0.288, 0.3769], ["O", 0.1572, 0.2297, 0.7502], ["Si", 0.3489, 0.0038, 0.5562], ["O", 0.2809, 0.8112, 0.4666], ["O", 0.6871, 0.6826, 0.7428], ["O", 0.9809, 0.3986, 0.7342], ["O", 0.1571, 0.7867, 0.8454], ["Si", 0.2313, 0.5675, 0.3747], ["O", 0.0505, 0.0989, 0.5157], ["O", 0.5707, 0.647, 0.3655], ["Si", 0.3818, 0.2253, 0.6256], ["Si", 0.8699, 0.6483, 0.3384], ["O", 0.7299, 0.554, 0.3061], ["O", 0.3995, 0.935, 0.3855], ["O", 0.4808, 0.2895, 0.2966], ["O", 0.1321, 0.7186, 0.7529], ["O", 0.5006, 0.5277, 0.2787], ["O", 0.7029, 0.8882, 0.6911], ["O", 0.1177, 0.2412, 0.4014], ["O", 0.7602, 0.5787, 0.6247], ["O", 0.7589, 0.079, 0.2555], ["O", 0.31, 0.5518, 0.6131], ["Si", 0.1451, 0.2269, 0.6908], ["Si", 0.8538, 0.2924, 0.4728], ["O", 0.7988, 0.3864, 0.5931], ["Si", 0.3458, 0.7715, 0.5142], ["O", 0.1386, 0.3605, 0.6724], ["N", 0.5519, 0.3243, 0.6437], ["Si", 0.3178, 0.1573, 0.8415], ["Si", 0.9078, 0.0299, 0.4842], ["Si", 0.9017, 0.1342, 0.6343], ["O", 0.4598, 0.1882, 0.8132], ["O", 0.6642, 0.7124, 0.4572], ["O", 0.6422, 0.2931, 0.3872], ["O", 0.4859, 0.5589, 0.68], ["O", 0.1898, 0.9176, 0.5405], ["Si", 0.6318, 0.9141, 0.6444], ["Si", 0.4737, 0.4216, 0.546], ["Si", 0.4399, 0.5487, 0.3307], ["O", 0.809, 0.8463, 0.2659], ["Si", 0.2395, 0.7698, 0.7999], ["O", 0.2746, 0.8608, 0.6766], ["O", 0.9202, 0.1649, 0.3378], ["O", 0.6238, 0.4245, 0.2201], ["Si", 0.6719, 0.6412, 0.4064], ["N", 0.2063, 0.1171, 0.3338], ["Si", 0.5415, 0.5443, 0.7353], ["Si", 0.4852, 0.856, 0.8087], ["O", 0.7948, 0.1518, 0.7646], ["O", 0.5407, 0.7698, 0.6174], ["O", 0.4397, 0.5348, 0.7791], ["Si", 0.5389, 0.3228, 0.4228], ["Si", 0.4679, 0.609, 0.626], ["O", 0.4105, 0.9019, 0.5508], ["N", 0.2755, 0.9684, 0.2938], ["Si", 0.939, 0.4823, 0.5632], ["Si", 0.3092, 0.5538, 0.7891], ["O", 0.5239, 0.5502, 0.5824], ["N", 0.5943, 0.9697, 0.8509], ["Si", 0.2552, 0.2493, 0.3759], ["O", 0.0032, 0.1031, 0.6675], ["O", 0.1925, 0.6882, 0.3787], ["O", 0.948, 0.8331, 0.5843], ["O", 0.7185, 0.258, 0.8666], ["O", 0.297, 0.1268, 0.2287], ["Si", 0.8001, 0.3606, 0.3685], ["O", 0.1156, 0.5921, 0.6692], ["Si", 0.7832, 0.1417, 0.3107], ["O", 0.3381, 0.3936, 0.3481], ["Si", 0.5876, 0.4502, 0.2752], ["Si", 0.9732, 0.8387, 0.4274], ["N", 0.1332, 0.8868, 0.3988], ["N", 0.2787, 0.5317, 0.4275], ["Si", 0.5725, 0.2956, 0.7065], ["N", 0.1962, 0.4076, 0.5254], ["Si", 0.6789, 0.4217, 0.6028], ["O", 0.2199, 0.6476, 0.5413], ["N", 0.7349, 0.0149, 0.8537], ["Si", 0.1322, 0.7302, 0.6927], ["O", 0.9317, 0.43, 0.5049], ["O", 0.2725, 0.0349, 0.8823], ["O", 0.0045, 0.7863, 0.3145], ["N", 0.6071, 0.3912, 0.5424], ["Si", 0.0669, 0.246, 0.5329], ["Si", 0.4099, 0.0049, 0.6667], ["O", 0.3757, 0.2478, 0.4104], ["O", 0.9253, 0.1953, 0.4884], ["Si", 0.5432, 0.9491, 0.3847], ["O", 0.7632, 0.0116, 0.6099], ["Si", 0.9168, 0.6969, 0.6174], ["O", 0.6142, 0.4842, 0.4164], ["N", 0.2666, 0.2631, 0.8466], ["O", 0.2283, 0.0218, 0.7932], ["N", 0.8854, 0.3063, 0.41], ["O", 0.8425, 0.9485, 0.7727], ["O", 0.4365, 0.1219, 0.5154], ["Si", 0.7075, 0.8339, 0.7464], ["Si", 0.2435, 0.825, 0.41], ["Si", 0.1528, 0.2673, 0.8111], ["O", 0.6476, 0.0265, 0.3425], ["O", 0.4301, 0.4533, 0.492], ["O", 0.045, 0.4521, 0.5916], ["N", 0.4465, 0.124, 0.7144], ["O", 0.9969, 0.9004, 0.8612], ["N", 0.9814, 0.6462, 0.5676], ["O", 0.8897, 0.5234, 0.3604], ["Si", 0.1426, 0.9325, 0.3347], ["Si", 0.3869, 0.0621, 0.7738], ["O", 0.591, 0.8948, 0.4291], ["O", 0.9768, 0.7871, 0.4835], ["Si", 0.1213, 0.475, 0.7025], ["O", 0.7194, 0.3124, 0.7181], ["N", 0.8405, 0.7201, 0.3908], ["O", 0.8468, 0.2144, 0.6676], ["O", 0.1821, 0.4234, 0.8129], ["O", 0.5559, 0.4099, 0.7368], ["Si", 0.8452, 0.0741, 0.8039], ["O", 0.751, 0.936, 0.5017], ["H", 0.7938, 0.135, 0.2261], ["H", 0.6661, 0.4944, 0.1949], ["H", 0.8508, 0.8236, 0.2392], ["H", 0.7784, 0.9023, 0.2502], ["H", 0.574, 0.0388, 0.8662], ["H", 0.7761, 0.2203, 0.8738], ["H", 0.7703, 0.352, 0.8758], ["H", 0.7571, 0.967, 0.881]]}, "definitions": "The barrier for holes is the channel's valence edge less the insulator's, and that for electrons is the insulator's conduction edge less the channel's. By our own rule, the glass's valence edge passes over one filled level for every 20 anions, which in oxides usually puts it 0.2 to 0.7 eV under the highest, and with nitrogen can put it further. Its conduction edge passes over up to as many empty levels that are spread over fewer than ten atoms.", "run_times": ["r²SCAN and HSE06 on the channel in our DFT code, 2 runs (3 to 12 atoms): 24 to 45 s each on 16 vCPUs (AMD EPYC, Intel Xeon).", "melt, quench and vibrations of the glass with PET-MAD, 6 runs (121 atoms): 1,526 to 1,768 s each on 4 vCPUs (Intel Xeon).", "r²SCAN relaxation of the glass in our DFT code, 6 runs (121 atoms): 119 to 493 s each on 16 vCPUs (AMD EPYC, Intel Xeon).", "levels of the glass in our DFT code, once with HSE06 and twice with dielectric-dependent PBE0, 6 runs (121 atoms): 172 to 542 s each on 16 vCPUs (AMD EPYC, Intel Xeon).", "melt and quench of the film with PET-MAD, 16 runs (153 atoms): 1,335 to 2,993 s each on 4 vCPUs (AMD EPYC, Intel Xeon).", "relaxation of the sheet on the film with PET-MAD and D3, 16 runs (189 atoms): 629 to 1,672 s each on 4 vCPUs (AMD EPYC).", "r²SCAN+rVV10 relaxation of the stack in our DFT code, 16 runs (189 atoms): 89 to 217 s each on 16 vCPUs (AMD EPYC, Intel Xeon)."]}